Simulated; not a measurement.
{"formula": "AcSiBO5", "space_group": "P3_121", "property": "electric field gradients and quadrupole couplings", "method": {"name": "r²SCAN", "program": "dft", "known_error": "In our tests on 74 crystals, 83 quadrupole couplings of various elements lay typically 10% from the measured ones, and within 25% four times in five, though small ones can be far off."}, "notes": ["The gradients are for atoms at rest. Vzz is the tensor's principal value of largest size. A coupling is the size of eQVzz/h, for the isotope's tabulated quadrupole moment Q (Stone, IAEA, INDC(NDS)-0833, 2021). A site's number counts its element's sites in the structure's order.", "We haven't compared a gradient at Ac with measurement, so the known error doesn't cover it.", "The values leave out spin–orbit coupling.", "The remaining notes are on the crystal's structure and ground state.", "The gap in r²SCAN is typically 20 to 30% too narrow, by our tests."], "caution": "Some of these results are doubtful; see the notes after them.", "values": {"sites": {"Ac": {"Vzz_1e21_V_per_m2": -40.8, "asymmetry": 0.18}, "Si": {"Vzz_1e21_V_per_m2": 4.1, "asymmetry": 0.96}, "B": {"Vzz_1e21_V_per_m2": 0.46, "asymmetry": 0.67, "Vzz_axis": "at 76° to its shortest bond (to O)", "isotope": "11B", "quadrupole_coupling_size_MHz": 0.448, "highest_NQR_line_MHz": 0.24}, "O1": {"Vzz_1e21_V_per_m2": 9.27, "asymmetry": 0.5, "isotope": "17O", "quadrupole_coupling_size_MHz": 5.74, "highest_NQR_line_MHz": 1.65}, "O2": {"Vzz_1e21_V_per_m2": 4.21, "asymmetry": 0.35, "isotope": "17O", "quadrupole_coupling_size_MHz": 2.61, "highest_NQR_line_MHz": 0.765}, "O3": {"Vzz_1e21_V_per_m2": 7.7, "asymmetry": 0.53, "isotope": "17O", "quadrupole_coupling_size_MHz": 4.77, "highest_NQR_line_MHz": 1.36}}}, "structure": {"cell": {"a": 6.989, "c": 6.886}, "sites": [["Ac", "3a", 0.395, 0, "1/3"], ["Si", "3b", 0.4086, 0, "5/6"], ["B", "3a", 0.8936, 0, "1/3"], ["O", "3b", 0.9633, 0, "5/6"], ["O", "6c", 0.1377, 0.5949, 0.3253], ["O", "6c", 0.1483, 0.3359, 0.029]], "relaxed_in": "r²SCAN", "starting_structure": "a guess, made by putting other elements into another crystal's structure, and relaxing or resizing it with learned potentials"}, "ground_state": {"method": "r²SCAN", "program": "dft", "energy_above_hull_meV_per_atom": 0, "magnetic_order": "none"}, "notes_on_the_results": {"notes": ["By Löwdin's projections, B's p orbital along the axis of Vzz holds 0.57 electrons, and the two across it 0.60 each on average. These counts move charge from anions to cations, so they compare only between sites with like neighbours, and to about 0.03 electron. In our tests an imbalance of under 0.2 electron followed the gradient poorly.", "Where the asymmetry is near 1, Vzz's sign and axis say little."]}, "run_times": {"this_property": ["r²SCAN single point with electric field gradients (24 atoms, 144 k-points): 48 s on 4 vCPUs (Intel Xeon).", "r²SCAN single point (24 atoms, 144 k-points): 2.7 min on 4 vCPUs (Intel Xeon).", "Together these used 14 vCPU-minutes."]}}